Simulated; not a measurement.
{"formula": "Zr5P2Se4", "space_group": "R-3m", "property": "electric field gradients and quadrupole couplings", "method": {"name": "r²SCAN+rVV10", "program": "dft", "known_error": "In our tests on 74 crystals, 83 quadrupole couplings of various elements lay typically 10% from the measured ones, and within 25% four times in five, though small ones can be far off."}, "notes": ["The gradients are for atoms at rest. Vzz is the tensor's principal value of largest size. A coupling is the size of eQVzz/h, for the isotope's tabulated quadrupole moment Q (Stone, IAEA, INDC(NDS)-0833, 2021). A site's number counts its element's sites in the structure's order."], "caution": "Some of these results are doubtful; see the notes after them.", "values": {"sites": {"Zr1": {"Vzz_1e21_V_per_m2": -2.46, "asymmetry": 0.0, "Vzz_axis": "along c", "isotope": "91Zr", "quadrupole_coupling_size_MHz": 10.5, "highest_NQR_line_MHz": 3.14}, "Zr2": {"Vzz_1e21_V_per_m2": -0.9, "asymmetry": 0.0, "Vzz_axis": "along c", "isotope": "91Zr", "quadrupole_coupling_size_MHz": 3.85, "highest_NQR_line_MHz": 1.15}, "Zr3": {"Vzz_1e21_V_per_m2": -1.73, "asymmetry": 0.0, "Vzz_axis": "along c", "isotope": "91Zr", "quadrupole_coupling_size_MHz": 7.37, "highest_NQR_line_MHz": 2.21}, "P": {"Vzz_1e21_V_per_m2": 0.04}, "Se1": {"Vzz_1e21_V_per_m2": 0.39, "asymmetry": 0.0}, "Se2": {"Vzz_1e21_V_per_m2": 4.27, "asymmetry": 0.0}}}, "structure": {"cell": {"a": 3.691, "c": 58.204}, "sites": [["Zr", "3a", 0, 0, 0], ["Zr", "6c", 0, 0, 0.0624], ["Zr", "6c", 0, 0, 0.446], ["P", "6c", 0, 0, 0.2466], ["Se", "6c", 0, 0, 0.1408], ["Se", "6c", 0, 0, 0.3633]], "relaxed_in": "r²SCAN+rVV10", "starting_structure": "a guess, made by putting other elements into another crystal's structure, and relaxing or resizing it with learned potentials"}, "ground_state": {"method": "r²SCAN+rVV10", "program": "dft", "energy_above_hull_meV_per_atom": 56, "magnetic_order": "none"}, "notes_on_the_results": {"notes": ["At P, Se1 and Se2, a coarser mesh of k-points may change the gradient by up to a quarter, or by 0.04 × 10²¹ V/m² where it is small.", "At P the asymmetry comes out as 0.00. Only Vzz is given as a value, and it shows only that the gradient is near zero, since in a metal so small a one may be mostly the k-mesh's noise."]}, "run_times": {"this_property": ["r²SCAN+rVV10 single point with electric field gradients, 2 runs (11 atoms): 9 s (392 k-points) and 12 s (1,058 k-points) on 16 vCPUs (AMD EPYC)."]}}